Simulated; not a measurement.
{"formula": "Sc3MoO7", "space_group": "C222_1", "property": "band gap and magnetic moments under pressure", "method": {"name": "r²SCAN+U (U = 2.7 eV on Mo), from cells of slightly less and more volume with the shape and atoms relaxed, at 0 K", "program": "dft", "known_error": "In our tests of r²SCAN on nine mostly stiff crystals without moments, the gap's dE/d ln V was on average 1.0 eV from the measured one and its dE/dP 7 meV per GPa, though a soft crystal's error per GPa can be many times that, and those tests say nothing of a magnet's slopes."}, "notes": ["The remaining notes are on the crystal's structure and ground state.", "The gap in r²SCAN+U may be too narrow, but a U on Mo or W can also open a gap in a crystal that is really a metal.", "r²SCAN+U can choose the wrong magnetic order, or give one to a crystal that really has none.", "A U can give moments to a compound with one d electron that really has none, as it does the metal SrVO₃, and VO₂, whose ions really pair."], "caution": "Some of these results are doubtful; see the notes after them.", "values": {"gap_slope_with_pressure_meV_per_GPa": -0.4, "gap_slope_with_log_volume_eV": 0.06, "least_direct_gap_slope_with_log_volume_eV": -1.64, "log_moment_slope_with_log_volume": 0.21, "hydrostatic_bulk_modulus_GPa": 166}, "structure": {"cell": {"a": 7.177, "b": 9.969, "c": 7.013}, "sites": [["Sc", "4a", 0.0437, 0, 0], ["Sc", "8c", 0.2298, 0.2653, 0.7571], ["Mo", "4a", 0.5055, 0, 0], ["O", "4b", 0, 0.1299, 0.25], ["O", "4b", 0, 0.5872, 0.25], ["O", "4b", 0, 0.8596, 0.25], ["O", "8c", 0.188, 0.3685, 0.0436], ["O", "8c", 0.2114, 0.3763, 0.4702]], "relaxed_in": "r²SCAN+U (U = 2.7 eV on Mo)", "starting_structure": "a calculated one from the Alexandria database"}, "ground_state": {"method": "r²SCAN+U", "program": "dft", "energy_above_hull_meV_per_atom": 78, "band_gap_eV": 1.07, "magnetic_order": "ferromagnetic", "kind_of_order_is_decided_in_this_method": false}, "notes_on_the_results": {"notes": ["With 2% less and more volume (steps of 0.02 in ln V), and the shape and atoms relaxed, in the same magnetic order, the pressure changes by +3.47 and −3.19 GPa, which is a bulk modulus of 166 GPa. Each 1% of volume changes a by 0.48%, b by 0.29% and c by 0.23%.", "The r²SCAN+U gap changes by −2 meV when squeezed and by +1 meV when stretched, so dE/d ln V is 0.06 eV and dE/dP is −0.4 meV per GPa.", "The least direct gap changes by +32 meV when squeezed and by −34 meV when stretched, so its dE/d ln V is −1.64 eV and its dE/dP is 9.9 meV per GPa.", "The integral of the spin density's size, which is 0.10 μB per atom, changes by −0.40% when squeezed and by +0.43% when stretched, so d ln m/d ln V is 0.21. The net moment doesn't change.", "Its elastic constants didn't settle whether the structure is mechanically stable, and these results are for it with its symmetry kept.", "A slope of under 1 eV in the volume is within the method's error, so even its sign is unsure.", "The remaining notes are on the crystal's structure and ground state.", "The magnetic order is undecided, since the lowest states are too close to rank with confidence.", "The gap depends on the order: in r²SCAN+U and on the same k-points, another state, with opposed spins and no net moment, has a gap that is 0.27 eV wider."]}, "run_times": {"this_property": ["r²SCAN+U relaxation in a fixed cell, 6 runs (22 atoms, 144 k-points, spin-polarised): from 34 s (2 steps) to 85 s (5 steps) on 16 vCPUs (AMD EPYC), summing to 7.0 min.", "r²SCAN+U single point with band energies, 3 runs (22 atoms, 144 k-points, bands at 39 k-points, spin-polarised): 32 to 34 s each on 16 vCPUs (AMD EPYC), summing to 99 s.", "Together these used 2.3 vCPU-hours."]}}